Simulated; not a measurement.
{"formula": "ScNbRu2", "space_group": "Pmma", "property": "plasma frequency and Fermi velocity", "method": {"name": "r²SCAN", "program": "The DFT code and BoltzTraP2 26.3.1", "known_error": "In our tests on 28 metals, its plasma frequencies missed the measured ones by 13% in the median and were mostly too high, most of all in the magnets Fe and FeSn, at 1.7 and 2.6 times the measured."}, "notes": ["BoltzTraP2 interpolated the bands from 276 irreducible k-points. The sums over the Fermi surface are at 300 K, without spin–orbit coupling. The plasma frequency is Drude's, unscreened. All electrons are taken to have one mean free path λ, which isn't calculated. Correlations that make electrons heavier are left out."], "structure": {"cell": {"a": 4.524, "b": 3.169, "c": 8.964}, "sites": [["Sc", "2e", 0.25, 0, 0.1223], ["Nb", "2e", 0.25, 0, 0.6289], ["Ru", "2f", 0.25, 0.5, 0.3837], ["Ru", "2f", 0.25, 0.5, 0.8631]], "relaxed_in": "r²SCAN", "starting_structure": "a calculated one from the Alexandria database"}, "values": {"plasma_frequency_eV": 4.23, "rms_fermi_velocity_1e5_m_per_s": 6.34, "resistivity_times_mean_free_path_1e-16_ohm_m2": 18.1, "lowest_plasma_frequency_eV": 3.6, "highest_plasma_frequency_eV": 4.6, "resistivity_times_mean_free_path_along_best_axis_1e-16_ohm_m2": 15.3, "resistivity_times_mean_free_path_along_worst_axis_1e-16_ohm_m2": 25.3}, "ground_state": {"method": "r²SCAN", "program": "dft", "energy_above_hull_meV_per_atom": 25, "magnetic_order": "none"}, "notes_on_the_results": {"notes": ["The plasma frequency is 4.60 eV along b, 4.41 along a and 3.60 along c, with a root mean square of 4.23. On their own k-mesh, these sums have 0.27 states per eV and atom at the Fermi level.", "The resistivity times λ is 15.3 × 10⁻¹⁶ Ω m² along b, 16.4 along a and 25.3 along c, with a harmonic mean of 18.1.", "The remaining notes are on the crystal's structure and ground state.", "The crystal lies 25 meV per atom above another structure of this formula, one from the Materials Project in space group Fm-3m."]}, "run_times": {"this_property": ["r²SCAN single point with band energies (8 atoms, 324 k-points, bands at 115 k-points): 24 s on 4 vCPUs (Intel Xeon).", "r²SCAN single point with band energies, 2 runs (8 atoms, 324 k-points): 12 s (bands at 320 k-points) and 14 s (bands at 276 k-points) on 16 vCPUs.", "BoltzTraP2, band interpolation and Boltzmann transport, 2 runs (8 atoms, 8 bands): 6 s (115 irreducible k-points) and 7 s (276 irreducible k-points) on 4 vCPUs (AMD EPYC).", "Together these used 9.4 vCPU-minutes."]}}